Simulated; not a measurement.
{"formula": "RbGdCuSe3", "space_group": "Cmcm", "property": "relaxed structure and formation energy", "method": {"name": "r²SCAN+rVV10", "program": "dft", "known_error": "On compounds with a large volume per atom in our tests, it missed measured formation enthalpies by 0.06 eV per atom and volumes by 1.7% on average. Its competing phases and elements may have used any of our builds. Put on one zero, their energies agreed within 0.13 meV per atom in nine of ten, but about one magnetic run in fifty ended in another state."}, "notes": ["A learned potential took the relaxation's first steps, and DFT finished it. No distortion of lower symmetry was looked for, except any that an order of spins or orbitals brings, so the crystal may be unstable against one.", "The hull is built from a list of measured and predicted phases of these elements, in the same method. Most of those were relaxed by a learned potential and then loosely by DFT, which in a few left the potential's cell as it was.", "In our tests the cohesive energies of 22 transition metals missed by 0.4 eV per atom on average, and a compound carries its elements' errors in proportion.", "The states at the Fermi level are averaged over about 0.1 eV.", "A label such as Se1 counts that element's sites, in the structure's order.", "Our list of phases has no other structure of this formula, so none was compared."], "caution": "Some of these results are doubtful; see the notes after them.", "values": {"formation_energy_eV_per_atom": -1.356, "energy_above_hull_meV_per_atom": 48, "cohesive_energy_eV_per_atom": 4.25, "band_gap_eV": 0.0, "states_at_fermi_level_per_eV_per_atom": 0.57, "unenhanced_sommerfeld_coefficient_mJ_per_K2_per_mol_of_atoms": 1.35, "density_g_per_cm3": 5.5, "volume_Å3_per_atom": 27.36, "magnetic_order": "antiferromagnetic", "kind_of_order_is_decided_in_this_method": true, "net_moment_μB_per_formula_unit": 0.0, "dimensions_of_bonding": 3, "is_polar": false, "nearest_neighbours_Å": {"Cu–Se": 2.41, "Gd–Se": 2.84, "Rb–Se": 3.44}, "neighbours": {"Rb": "8 Se (2 at 3.44, 4 at 3.48 and 2 at 3.79 Å) and 2 Cu at 3.79 Å", "Gd": "6 Se (2 at 2.84 and 4 at 2.86 Å) [GdSe₆ octahedron, angles 87 to 93°]", "Cu": "4 Se (2 at 2.41 and 2 at 2.46 Å) [CuSe₄ tetrahedron, angles 107 to 116°]", "Se1": "2 Cu at 2.46 Å (112° apart), 2 Gd at 2.84 Å and 2 Rb at 3.44 Å", "Se2": "1 Cu at 2.41 Å, 2 Gd at 2.86 Å and 3 Rb (2 at 3.48 and 1 at 3.79 Å)"}, "shortest_distances_of_other_pairs_Å": {"Gd–Cu": 3.47}, "lowest_mixture_of_other_formulas": [{"formula": "RbGd2CuSe4", "space_group": "Cmcm", "share_of_atoms": 0.444, "formation_energy_eV_per_atom": -1.741, "structure_is_from": "the Materials Project"}, {"formula": "RbCu2Se2", "space_group": "I4/mmm", "share_of_atoms": 0.278, "formation_energy_eV_per_atom": -0.65, "structure_is_by_analogy": true}, {"formula": "RbGdSe4", "space_group": "P4/nbm", "share_of_atoms": 0.167, "formation_energy_eV_per_atom": -1.357, "structure_is_by_analogy": true}, {"formula": "RbGdSe2", "space_group": "R-3m", "share_of_atoms": 0.111, "formation_energy_eV_per_atom": -2.008, "structure_is_from": "the Materials Project"}], "energy_above_that_mixture_meV_per_atom": 48}, "structure": {"cell": {"a": 4.089, "b": 14.672, "c": 10.942}, "sites": [["Rb", "4c", 0, 0.2596, 0.25], ["Gd", "4a", 0, 0, 0], ["Cu", "4c", 0, 0.542, 0.25], ["Se", "4c", 0, 0.9482, 0.25], ["Se", "8f", 0, 0.3715, 0.5626]], "relaxed_in": "r²SCAN+rVV10", "before_relaxation": {"source": "a calculated one from the Alexandria database", "space_group": "Cmcm", "cell": {"a": 4.119, "b": 15.422, "c": 10.933}, "sites": [["Rb", "4c", 0, 0.256, 0.25], ["Gd", "4a", 0, 0, 0], ["Cu", "4c", 0, 0.5356, 0.25], ["Se", "4c", 0, 0.9425, 0.25], ["Se", "8f", 0, 0.3773, 0.5651]]}}, "notes_on_the_results": {"notes": ["Through its 6 Se, Gd shares edges with 2 Gd and 4 Cu, and corners with 2 Gd (Gd–Se–Gd 149°). Through its 4 Se, Cu shares edges with 4 Gd, and corners with 2 Cu (Cu–Se–Cu 112°). That count leaves out Rb.", "The formation energy is relative to bcc Rb, ferromagnetic hcp Gd, fcc Cu and trigonal Se.", "r²SCAN+rVV10 can choose the wrong magnetic order in a metal."]}, "run_times": {"relaxation_and_ground_state": ["The learned potential PET-OMat, first guess at the structure, which DFT may not use (12 atoms): 7 s on 4 vCPUs (AMD EPYC).", "r²SCAN+rVV10 single point (12 atoms, 48 k-points, spin-polarised): 40 s on 4 vCPUs (Intel Xeon).", "r²SCAN+rVV10 single point, 15 runs (spin-polarised): from 10 s (12 atoms, 108 k-points, light settings) to 75 s (24 atoms, 80 k-points, light settings) on 16 vCPUs (Intel Xeon), summing to 9.8 min.", "r²SCAN+rVV10 relaxation (12 atoms, 120 k-points, spin-polarised, 8 steps): 37 s on 16 vCPUs (Intel Xeon).", "r²SCAN+rVV10 single point with band energies (24 atoms, 144 k-points, bands at 99 k-points, spin-polarised): 2.0 min on 16 vCPUs (Intel Xeon).", "Together these used 3.4 vCPU-hours."]}}